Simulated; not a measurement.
{"material": "amorphous La₀.₈B₀.₂O₁.₅ on 4H-SiC", "family": "amorphous insulators on GaN and silicon carbide", "design": {"channel": "4H-SiC", "host": "La", "guest": "B", "share": 0.2, "nitrogen": 0}, "what": "one cell of amorphous La₀.₈B₀.₂O₁.₅", "formula": "La32B8O60", "method": "Quenched from the melt with the learned potential PET-MAD, which also gave the vibrations, and relaxed with its cell in r²SCAN (our DFT code). The gap with vibrations is from one snapshot, so its difference from the gap at rest is noisy. A gap is at Γ. It passes over one filled level for every 20 anions, and up to as many empty ones that are spread over fewer than ten atoms. The optical permittivity is from r²SCAN in VASP.", "check_against_measurements": {"summary": "Barriers for holes were compared with 18 photoemission values from three groups, mostly of simple oxides on GaN. A change of insulator within one group's values was 0.63 eV off, against 1.03 eV for predicting no change, but among the metal oxides alone it was hardly better than predicting no change. Barriers for electrons failed the same check (1.6 eV off, no better than no change), and oxynitrides, the interface's own dipole and the other properties are unchecked.", "properties": {"barrier for holes": {"bar": "missed, with an error in a change of 0.63 eV, where 0.5 was allowed and predicting no change gives 1.03", "least_change_taken_as_resolved": "0.65 eV"}}, "failed": {"barrier for electrons": "an error in a change of 1.63 eV, against a bar of 0.50 and 1.60 for predicting no change"}}, "caveats": ["The hybrid's gaps of these glasses can miss those of real films by about 2 eV either way. Silica's is 9.9 eV against a measured 8.9 (Afanas'ev and Stesmans, 2000), and MgO's barriers on GaN are 2.3 eV for holes and 0.1 for electrons, against a measured 1.2 and 2.8 (Supardan and colleagues, 2019)."], "caution": "Some of these results are doubtful; see the notes after them.", "quench_ps": 13.8, "partly_crystallised": false, "density_g_cm3": 5.69, "optical_permittivity_zz": 3.897, "gap_ev": {"r2scan": 4.04, "hse06": 5.064, "dielectric_dependent_pbe0": 5.862, "dielectric_dependent_pbe0_with_vibrations": 5.496}, "cations": {"B": {"anions_around": 3.0, "median_bond_angstrom": 1.378}, "La": {"anions_around": 6.844, "median_bond_angstrom": 2.47}}, "largest_force_left_ev_angstrom": 0.057, "structure_from_learned_potential": {"lattice_angstrom": [[11.716, 0.0, 0.0], [0.0, 11.716, 0.0], [0.0, 0.0, 11.716]], "sites_fractional": [["La", 0.8618, 0.3171, 0.7103], ["La", 0.3839, 0.8734, 0.1469], ["O", 0.5917, 0.3713, 0.5654], ["B", 0.4761, 0.9839, 0.5229], ["B", 0.0698, 0.2079, 0.2394], ["O", 0.9738, 0.0291, 0.5679], ["La", 0.5442, 0.1152, 0.266], ["B", 0.6257, 0.8305, 0.0858], ["O", 0.3888, 0.7256, 0.2824], ["O", 0.7517, 0.4228, 0.1185], ["La", 0.5564, 0.1914, 0.7121], ["O", 0.5645, 0.0654, 0.8708], ["La", 0.9127, 0.5324, 0.1506], ["La", 0.5027, 0.5702, 0.2032], ["O", 0.3795, 0.6384, 0.5514], ["O", 0.1726, 0.8005, 0.6112], ["O", 0.1377, 0.4492, 0.8416], ["La", 0.3025, 0.8052, 0.4495], ["O", 0.1389, 0.2337, 0.3311], ["O", 0.4453, 0.2753, 0.8634], ["La", 0.7479, 0.8574, 0.2952], ["La", 0.721, 0.0368, 0.9798], ["La", 0.0675, 0.9432, 0.2085], ["O", 0.3449, 0.4825, 0.303], ["O", 0.8951, 0.6674, 0.5822], ["O", 0.3269, 0.6182, 0.0528], ["O", 0.8141, 0.902, 0.8058], ["O", 0.9109, 0.0974, 0.9667], ["La", 0.0062, 0.8176, 0.4955], ["O", 0.6712, 0.6925, 0.8056], ["La", 0.732, 0.5748, 0.442], ["O", 0.9391, 0.8413, 0.3076], ["B", 0.4731, 0.688, 0.6001], ["O", 0.0203, 0.2307, 0.794], ["B", 0.6187, 0.3405, 0.4556], ["La", 0.2104, 0.6199, 0.2382], ["La", 0.1527, 0.7264, 0.9662], ["La", 0.0446, 0.3967, 0.4209], ["O", 0.5455, 0.7463, 0.0787], ["La", 0.6139, 0.3469, 0.9934], ["O", 0.1916, 0.8176, 0.1452], ["O", 0.5287, 0.5234, 0.9147], ["La", 0.6, 0.5077, 0.7321], ["La", 0.979, 0.0254, 0.7945], ["La", 0.8522, 0.7292, 0.8936], ["La", 0.2772, 0.1167, 0.4484], ["O", 0.965, 0.2571, 0.2244], ["O", 0.9376, 0.2242, 0.5152], ["O", 0.24, 0.2803, 0.0001], ["O", 0.2011, 0.4133, 0.5421], ["O", 0.5826, 0.6547, 0.5675], ["O", 0.7325, 0.8277, 0.0404], ["O", 0.7938, 0.5083, 0.6503], ["O", 0.6587, 0.1871, 0.1109], ["O", 0.9612, 0.4534, 0.9478], ["O", 0.6576, 0.2335, 0.43], ["O", 0.5743, 0.0085, 0.582], ["La", 0.465, 0.7145, 0.8931], ["B", 0.0141, 0.1395, 0.5498], ["O", 0.6843, 0.3448, 0.8036], ["O", 0.083, 0.8732, 0.8583], ["La", 0.6743, 0.8347, 0.6665], ["O", 0.0908, 0.4647, 0.216], ["O", 0.7475, 0.0583, 0.3086], ["O", 0.1719, 0.9469, 0.3747], ["O", 0.2784, 0.6893, 0.8163], ["La", 0.7738, 0.2855, 0.2583], ["La", 0.3, 0.3116, 0.1979], ["O", 0.467, 0.7739, 0.6809], ["O", 0.1418, 0.6828, 0.411], ["O", 0.4714, 0.9743, 0.4045], ["O", 0.8648, 0.4604, 0.3486], ["O", 0.3608, 0.8857, 0.9473], ["O", 0.3724, 0.227, 0.5965], ["O", 0.6823, 0.6645, 0.2838], ["O", 0.7747, 0.8662, 0.4937], ["O", 0.609, 0.4203, 0.3687], ["O", 0.0205, 0.6122, 0.8293], ["La", 0.388, 0.4152, 0.4973], ["La", 0.3382, 0.4475, 0.9225], ["O", 0.2361, 0.0878, 0.8069], ["O", 0.4564, 0.3913, 0.1072], ["O", 0.3595, 0.4623, 0.7174], ["O", 0.385, 0.0808, 0.1524], ["La", 0.2226, 0.272, 0.718], ["O", 0.7641, 0.149, 0.6898], ["La", 0.1906, 0.5863, 0.667], ["La", 0.2705, 0.8979, 0.7513], ["La", 0.3715, 0.1136, 0.9522], ["B", 0.0374, 0.5039, 0.8727], ["O", 0.9663, 0.6957, 0.0578], ["O", 0.1119, 0.1381, 0.1556], ["O", 0.125, 0.165, 0.5712], ["O", 0.9901, 0.4857, 0.6121], ["B", 0.8982, 0.557, 0.6205], ["O", 0.4009, 0.239, 0.3513], ["O", 0.597, 0.9303, 0.1446], ["La", 0.041, 0.26, 0.9904], ["La", 0.7756, 0.0743, 0.5071], ["O", 0.3713, 0.9703, 0.5764]]}, "structure_after_r2scan": {"lattice_angstrom": [[11.496, -0.136, -0.316], [-0.136, 11.317, -0.064], [-0.316, -0.064, 12.328]], "sites_fractional": [["La", 0.8559, 0.3192, 0.7343], ["La", 0.3872, 0.8687, 0.1642], ["O", 0.587, 0.4017, 0.5413], ["B", 0.4787, 0.966, 0.4912], ["B", 0.071, 0.2188, 0.266], ["O", 0.9751, 0.0327, 0.586], ["La", 0.5543, 0.131, 0.259], ["B", 0.6313, 0.8331, 0.0948], ["O", 0.3801, 0.7107, 0.2844], ["O", 0.755, 0.4698, 0.1323], ["La", 0.5489, 0.1513, 0.7282], ["O", 0.5823, 0.9551, 0.828], ["La", 0.8753, 0.6283, 0.2238], ["La", 0.506, 0.5624, 0.2101], ["O", 0.3763, 0.6328, 0.5556], ["O", 0.164, 0.7797, 0.5964], ["O", 0.1337, 0.4587, 0.8482], ["La", 0.2637, 0.7635, 0.4256], ["O", 0.1619, 0.2643, 0.3351], ["O", 0.5486, 0.1758, 0.9193], ["La", 0.6924, 0.865, 0.3374], ["La", 0.7085, 0.0458, 0.9774], ["La", 0.0381, 0.9269, 0.2123], ["O", 0.3312, 0.4707, 0.2825], ["O", 0.9064, 0.6521, 0.5694], ["O", 0.3181, 0.636, 0.0515], ["O", 0.845, 0.8621, 0.82], ["O", 0.8934, 0.1214, 0.9504], ["La", 0.9836, 0.829, 0.4926], ["O", 0.6654, 0.6804, 0.8068], ["La", 0.721, 0.5781, 0.4716], ["O", 0.8944, 0.8251, 0.3073], ["B", 0.4698, 0.6979, 0.6], ["O", 0.0358, 0.2233, 0.7852], ["B", 0.6141, 0.3561, 0.4421], ["La", 0.1923, 0.5961, 0.1923], ["La", 0.1683, 0.7711, 0.9551], ["La", 0.0345, 0.3891, 0.4545], ["O", 0.5503, 0.7424, 0.1018], ["La", 0.6282, 0.3623, 0.9957], ["O", 0.188, 0.8353, 0.1462], ["O", 0.5218, 0.5285, 0.9147], ["La", 0.5702, 0.5035, 0.7307], ["La", 0.9668, 0.0235, 0.7974], ["La", 0.8407, 0.6921, 0.9163], ["La", 0.2749, 0.1121, 0.4399], ["O", 0.9623, 0.2493, 0.2925], ["O", 0.9274, 0.2343, 0.5523], ["O", 0.2494, 0.2537, 0.9553], ["O", 0.2048, 0.4363, 0.5459], ["O", 0.5798, 0.6842, 0.5622], ["O", 0.7226, 0.8261, 0.0303], ["O", 0.7928, 0.5085, 0.656], ["O", 0.6817, 0.2063, 0.1201], ["O", 0.9325, 0.4522, 0.8897], ["O", 0.6675, 0.2533, 0.4256], ["O", 0.5673, 0.0035, 0.5633], ["La", 0.4889, 0.74, 0.9015], ["B", 0.0113, 0.1472, 0.5666], ["O", 0.6623, 0.3444, 0.7963], ["O", 0.144, 0.9333, 0.8431], ["La", 0.6765, 0.8486, 0.6948], ["O", 0.1496, 0.4177, 0.1023], ["O", 0.7382, 0.0591, 0.3303], ["O", 0.137, 0.9355, 0.3786], ["O", 0.2893, 0.7038, 0.8202], ["La", 0.78, 0.3188, 0.2592], ["La", 0.2968, 0.2871, 0.1813], ["O", 0.4632, 0.7701, 0.6896], ["O", 0.098, 0.659, 0.349], ["O", 0.4897, 0.9617, 0.3793], ["O", 0.868, 0.4807, 0.3686], ["O", 0.3641, 0.8835, 0.9739], ["O", 0.3657, 0.234, 0.572], ["O", 0.6889, 0.6611, 0.3013], ["O", 0.7806, 0.8741, 0.5129], ["O", 0.5951, 0.4301, 0.3537], ["O", 0.0278, 0.6356, 0.8413], ["La", 0.3769, 0.4088, 0.4643], ["La", 0.3281, 0.4641, 0.9436], ["O", 0.3469, 0.0968, 0.7603], ["O", 0.4589, 0.3875, 0.0968], ["O", 0.359, 0.4388, 0.7482], ["O", 0.3871, 0.0841, 0.1482], ["La", 0.2351, 0.2699, 0.7115], ["O", 0.757, 0.1214, 0.7078], ["La", 0.1949, 0.5845, 0.6828], ["La", 0.2906, 0.8956, 0.7155], ["La", 0.3671, 0.0893, 0.9526], ["B", 0.0301, 0.5156, 0.8593], ["O", 0.9733, 0.7129, 0.0795], ["O", 0.0952, 0.1499, 0.1782], ["O", 0.1243, 0.1786, 0.5544], ["O", 0.9942, 0.4765, 0.6413], ["B", 0.9017, 0.5501, 0.6278], ["O", 0.4041, 0.231, 0.3453], ["O", 0.6098, 0.9391, 0.1473], ["La", 0.0509, 0.2828, 0.9775], ["La", 0.7679, 0.0892, 0.5172], ["O", 0.3686, 0.9378, 0.5273]]}, "notes_on_the_results": {"known_limit": "Against 12 measured cases on GaN and SiC, ten of this method's conduction edges were within about 0.8 eV, as often high as low. MgO's was about 3 eV too low, and that of an oxide of Al and Ti 1.5 eV too high. So a change in the barrier for electrons between insulators was no better than predicting none. "}, "run_times": ["r²SCAN and HSE06 on the channel's crystal in our DFT code (8 atoms): 8 s on 16 vCPUs (Intel Xeon).", "melt, quench and vibrations of the glass with PET-MAD, 6 runs (100 atoms): 1,336 to 2,156 s each on 4 vCPUs (AMD EPYC).", "r²SCAN relaxation of the glass in our DFT code, 6 runs (100 atoms): 276 to 1,097 s each on 16 vCPUs (AMD EPYC, Intel Xeon).", "levels of the glass in our DFT code, once with HSE06 and twice with dielectric-dependent PBE0, 6 runs (100 atoms): 235 to 538 s each on 16 vCPUs (AMD EPYC, Intel Xeon).", "melt and quench of the insulator on the channel with PET-MAD, 10 runs (270 atoms): 1,146 to 1,769 s each on 16 vCPUs (AMD EPYC).", "r²SCAN relaxation of the stack in our DFT code, 10 runs (366 atoms): 271 to 1,052 s each on 16 vCPUs (AMD EPYC, Intel Xeon)."]}